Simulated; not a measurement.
{"formula": "LaI2", "space_group": "I4/mmm", "property": "optical response and colour of a metal", "method": {"name": "r²SCAN+rVV10", "program": "dft", "known_error": "In our tests on 21 metals, its reflectance near 633 nm missed the measured one by 4 percentage points in the median, but by 19 to 28 in copper, TiN and AuAl₂, and in an earlier test by 38 in VN."}, "notes": ["The spectrum is that of independent particles, without local fields or spin–orbit coupling. The free electrons' damping isn't calculated, but taken as 0.1 eV. The transitions between bands are smeared by 0.1 eV, and their lifetimes, which would smooth peaks and dips, are left out.", "A reflectance is a flat surface's at normal incidence, and the colour is that of its mirror reflection in daylight. They and ε are means over polarisations. The film is free-standing and has that mean ε, and the sunlight is AM1.5G. The sphere is far smaller than the wavelength, and a value for a range is a mean over photon energy. The dip is the lowest clear local minimum from 390 to 750 nm, and its place is only rough.", "Local fields would change ε most for light polarised perpendicular to its layers. r²SCAN+rVV10 misplaces the f levels of La, so the transitions from or to them are unreliable.", "The lowest plasmon is taken as the first energy at which ε₁ rises through zero with an ε₂ under 2, or under 5 if that zero is sharp. The strongest peak of energy loss can lie far higher. Over 8 eV ε₁ often grazes zero, so the plasmon can be many eV wide, and another zero could have counted. Its energy hasn't been tested against measurement.", "The remaining notes are on the crystal's structure and ground state.", "A real form can lie above another if it is made at high pressure or temperature. DFT can also misrank two forms, as r²SCAN puts rutile above anatase, and hcp Co above bcc."], "caution": "The crystal's structure or ground state is in some doubt; see the notes after the results.", "structure": {"cell": {"a": 3.934, "c": 14.016}, "sites": [["La", "2a", 0, 0, 0], ["I", "4e", 0, 0, 0.3648]], "relaxed_in": "r²SCAN+rVV10", "starting_structure": "a measured one from the Crystallography Open Database"}, "values": {"unscreened_plasma_energy_of_free_electrons_eV": 2.46, "least_unscreened_plasma_energy_over_polarisations_eV": 0.65, "polarisation_of_plasmon_and_onset": "across c", "lowest_plasmon_eV": 15.71, "interband_onset_eV": 0.52, "reflectance_percent": {"450 nm": 13, "550 nm": 13, "633 nm": 15, "650 nm": 16}, "permittivity_at_633_nm": {"ε1": 2.8, "ε2": 2.0}, "dip_in_reflectance": {"wavelength_nm": 580, "reflectance_percent": 12}, "interband_ε2": {"0.5 eV": 0.51, "0.75 eV": 2.7, "1 eV": 5.3, "1.25 eV": 6.9, "1.5 eV": 2.9, "2 eV": 1.7, "3 eV": 0.61, "5 eV": 5.7}, "colour_CIELAB": {"L*": 44, "a*": -1, "b*": 1, "C*": 1}, "sunlight_absorbed_by_an_opaque_piece_percent": 76, "daylight_through_a_10_nm_film_percent": 83, "width_of_hyperbolic_range_eV": 0.38, "absorption_of_a_small_sphere_in_water_um2_per_um3": {"400 to 700 nm": 7.6, "700 to 1350 nm": 12}, "mean_interband_ε2_from_800_to_2500_nm": 4.1}, "ground_state": {"method": "r²SCAN+rVV10", "program": "dft", "energy_above_hull_meV_per_atom": 9, "magnetic_order": "none"}, "notes_on_the_results": {"notes": ["The free electrons' plasma energy is 2.46 eV (3.0 across c and 0.7 along c). The plasmon is given for light polarised across c, where the crystal conducts best. That polarisation's ε₁ first rises through zero at 0.85 eV, but with an ε₂ of 6.7 that is too damped to count as a plasmon. The lowest zero that is sharp, or has little loss, is the plasmon at 15.71 eV.", "Up to 8 eV, the mean ε₂ of the transitions between bands has local peaks of 7.5 at 1.2 eV and 11 at 5.7 eV. For light polarised across c, the ε₂ of the transitions between bands first reaches 1 at 0.52 eV. A clear window, in which it stays under 1 just above the plasmon, is looked for only where the plasmon lies under 5 eV.", "Between 0.5 and 5 eV, a small sphere of it in water absorbs with its most prominent peak at 1.44 eV, where its cross-section for each volume is 22 μm² per μm³ and ε is −1.4 + 4.1i for the polarisation that absorbs most. The sphere's plasmon needs ε₁ near −3.5 and a small ε₂.", "From 0.3 eV, the lowest energy that is looked at, to 0.68 eV the crystal is hyperbolic: ε₁ is negative for one polarisation and positive for another, and in both larger in size than ε₂. The loss matters least at 0.43 eV, where ε is −34 + 11i across c and 4.1 + 0.51i along c. Its upper end is set by the negative ε₁, and just beyond it ε is −5.7 + 5.9i across c.", "The remaining notes are on the crystal's structure and ground state.", "The crystal lies 9 meV per atom above another structure of this formula, one built by analogy with a form of LaBr₂, in space group P6_3/mmc."]}, "run_times": {"this_property": ["r²SCAN+rVV10 single point with independent-particle optics (3 atoms, 512 k-points, 42 empty bands): 3.9 min on 4 vCPUs (AMD EPYC)."]}}